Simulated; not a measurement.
{"formula": "C14H12Br2HgN2O4", "space_group": "C2/c", "property": "electric field gradients and quadrupole couplings", "method": {"name": "r²SCAN+rVV10", "program": "dft", "known_error": "These runs use's own PAW data, which differ from the ground state's."}, "notes": ["The gradients are for atoms at rest. Vzz is the tensor's principal value of largest size. A coupling is the size of eQVzz/h, for the isotope's tabulated quadrupole moment Q (Stone, IAEA, INDC(NDS)-0833, 2021). A site's number counts its element's sites in the structure's order.", "Spin–orbit coupling is left out, which can move the gradients at and beside Hg. In our tests it moved some heavy elements' by next to nothing, and Bi's in Bi₂Se₃ by over half.", "We haven't compared a gradient at Hg with measurement, so the known error doesn't cover it.", "Our tests had no ²H, and no ¹⁴N in a molecule. Where water or a CH₃, NH₃ or NH₄ group turns, a measured coupling is an average, and can be far smaller.", "The remaining notes are on the crystal's structure and ground state.", "The gap in r²SCAN+rVV10 is typically 20 to 30% too narrow, by our tests."], "caution": "Some of these results are doubtful; see the notes after them.", "values": {"sites": {"N": {"Vzz_1e21_V_per_m2": -6.8, "asymmetry": 0.23, "isotope": "14N", "quadrupole_coupling_size_MHz": 3.36, "highest_NQR_line_MHz": 2.72}, "H1": {"Vzz_1e21_V_per_m2": 2.65, "asymmetry": 0.07, "isotope": "2H", "quadrupole_coupling_size_MHz": 0.183, "highest_NQR_line_MHz": 0.141}, "H2": {"Vzz_1e21_V_per_m2": 2.69, "asymmetry": 0.07, "isotope": "2H", "quadrupole_coupling_size_MHz": 0.186, "highest_NQR_line_MHz": 0.143}, "H3": {"Vzz_1e21_V_per_m2": 2.64, "asymmetry": 0.07, "isotope": "2H", "quadrupole_coupling_size_MHz": 0.183, "highest_NQR_line_MHz": 0.14}, "H4": {"Vzz_1e21_V_per_m2": 2.75, "asymmetry": 0.03, "isotope": "2H", "quadrupole_coupling_size_MHz": 0.19, "highest_NQR_line_MHz": 0.144}, "H5": {"Vzz_1e21_V_per_m2": 2.55, "asymmetry": 0.08, "isotope": "2H", "quadrupole_coupling_size_MHz": 0.176, "highest_NQR_line_MHz": 0.136}, "H6": {"Vzz_1e21_V_per_m2": 2.57, "asymmetry": 0.09, "isotope": "2H", "quadrupole_coupling_size_MHz": 0.177, "highest_NQR_line_MHz": 0.137}, "Hg": {"Vzz_1e21_V_per_m2": -27.1, "asymmetry": 0.54, "Vzz_axis": "at 89° to its shortest bond (to N)", "isotope": "201Hg", "quadrupole_coupling_size_MHz": 254, "highest_NQR_line_MHz": 133}, "C1": {"Vzz_1e21_V_per_m2": 3.73, "asymmetry": 0.65}, "C2": {"Vzz_1e21_V_per_m2": 3.22, "asymmetry": 0.06}, "C3": {"Vzz_1e21_V_per_m2": 3.76, "asymmetry": 0.62}, "C4": {"Vzz_1e21_V_per_m2": 4.4, "asymmetry": 0.09}, "C5": {"Vzz_1e21_V_per_m2": 2.28, "asymmetry": 0.63}, "C6": {"Vzz_1e21_V_per_m2": -3.6, "asymmetry": 0.94}, "C7": {"Vzz_1e21_V_per_m2": 4.66, "asymmetry": 0.29}, "O1": {"Vzz_1e21_V_per_m2": 15.7, "asymmetry": 0.38, "isotope": "17O", "quadrupole_coupling_size_MHz": 9.7, "highest_NQR_line_MHz": 2.83}, "O2": {"Vzz_1e21_V_per_m2": -14.2, "asymmetry": 0.07, "isotope": "17O", "quadrupole_coupling_size_MHz": 8.8, "highest_NQR_line_MHz": 2.64}, "Br": {"Vzz_1e21_V_per_m2": 40.7, "asymmetry": 0.05, "isotope": "79Br", "quadrupole_coupling_size_MHz": 304, "highest_NQR_line_MHz": 152}}}, "structure": {"cell": {"a": 22.808, "b": 4.679, "c": 15.395, "beta": 104.53}, "sites": [["N", "8f", 0.072, 0.2194, 0.2065], ["H", "8f", 0.0234, 0.2018, 0.0744], ["H", "8f", 0.0883, 0.1772, 0.5324], ["H", "8f", 0.1255, 0.2166, 0.3361], ["H", "8f", 0.1757, 0.3683, 0.6531], ["H", "8f", 0.1994, 0.2435, 0.0494], ["H", "8f", 0.2169, 0.462, 0.486], ["Hg", "4e", 0, 0.5368, 0.25], ["C", "8f", 0.0619, 0.114, 0.1233], ["C", "8f", 0.0983, 0.0962, 0.6004], ["C", "8f", 0.1191, 0.1241, 0.2698], ["C", "8f", 0.1463, 0.2015, 0.6665], ["C", "8f", 0.1573, 0.0878, 0.7527], ["C", "8f", 0.2071, 0.2055, 0.8243], ["C", "8f", 0.2351, 0.352, 0.0264], ["O", "8f", 0.2195, 0.0402, 0.8984], ["O", "8f", 0.2331, 0.4268, 0.8178], ["Br", "8f", 0.0645, 0.3445, 0.9045]], "relaxed_in": "r²SCAN+rVV10", "starting_structure": "a measured one from the Crystallography Open Database"}, "ground_state": {"method": "r²SCAN+rVV10", "program": "dft", "energy_above_hull_meV_per_atom": 248, "magnetic_order": "none"}, "notes_on_the_results": {"notes": ["Where the asymmetry is near 1, Vzz's sign and axis say little."]}, "run_times": {"this_property": ["r²SCAN+rVV10 single point with electric field gradients (70 atoms, 60 k-points): 2.2 min on 4 vCPUs (Intel Xeon)."]}}